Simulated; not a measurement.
{"material": "amorphous Ti₄₃Nb₂₉Si₂₈ oxide", "nominal_atomic_percent": {"Nb": 9.22, "O": 68.2, "Si": 8.9, "Ti": 13.67}, "how_its_cells_were_made": "The learned potential PET-MAD-S 1.6 cooled 6 melts of about 101 atoms (starting temperature 3800 to 4200 K) at 84 to 93 K/ps, with its pressure corrected to DFT's, to 45% of their starting temperature, and then to 300 K in a few ps. VASP, in r²SCAN+rVV10 without spin, then relaxed each glass's atoms and volume at 0 K. Springs kept the hot anions from pairing. So fast a quench leaves more disorder than a real glass has, and the composition may really crystallise or unmix.", "cell": "Number 2 of 6. One cell's values scatter about the glass's.", "atoms_in_the_cell": {"Nb": 8, "O": 66, "Si": 9, "Ti": 14}, "structure": {"method": "A learned potential's quench, last relaxed in r²SCAN+rVV10 by our DFT code.", "cubic_cell_side_angstrom": 10.916, "positions_angstrom": {"Nb": [[6.72, 0.18, 10.22], [10.15, 5.1, 10.9], [3.49, 1.24, 8.79], [2.62, 6.59, 10.22], [8.04, 1.59, 7.99], [3.0, 3.86, 6.36], [3.4, 9.65, 0.61], [6.06, 3.03, 1.29]], "O": [[6.22, 6.97, 0.09], [3.8, 1.63, 6.95], [6.31, 9.48, 6.59], [5.35, 0.42, 8.73], [4.59, 4.21, 7.17], [5.72, 1.34, 0.6], [8.48, 4.75, 0.64], [8.0, 0.73, 4.0], [3.27, 2.91, 4.74], [1.52, 3.64, 7.55], [7.87, 9.95, 0.2], [9.81, 8.28, 8.44], [9.07, 0.35, 6.5], [6.23, 9.46, 3.2], [3.88, 8.38, 3.68], [1.78, 6.85, 3.43], [3.74, 5.45, 9.42], [1.81, 8.37, 0.43], [5.92, 4.06, 10.7], [6.46, 5.19, 2.22], [6.85, 4.44, 4.65], [4.5, 3.19, 2.36], [9.17, 3.19, 4.09], [3.14, 10.76, 10.18], [6.4, 7.01, 4.23], [7.03, 3.49, 8.19], [9.77, 2.29, 8.09], [0.69, 6.18, 10.0], [4.43, 5.46, 3.99], [10.18, 1.3, 2.62], [9.1, 5.88, 4.4], [4.65, 10.77, 4.81], [5.35, 9.62, 10.85], [4.0, 2.81, 9.44], [7.85, 6.89, 6.82], [4.0, 10.45, 2.21], [2.55, 5.81, 1.01], [1.42, 10.59, 1.24], [2.0, 4.31, 2.99], [8.99, 7.12, 10.85], [10.38, 9.47, 10.77], [1.52, 1.3, 8.9], [2.23, 8.16, 5.69], [0.07, 3.51, 10.39], [3.99, 7.84, 10.89], [0.07, 5.55, 1.66], [1.4, 10.44, 4.09], [10.64, 6.39, 6.66], [2.27, 1.84, 2.59], [6.96, 8.42, 9.14], [3.53, 10.06, 7.36], [7.65, 1.84, 9.89], [7.96, 7.65, 2.31], [4.72, 7.99, 8.62], [6.68, 1.12, 6.49], [6.32, 5.85, 8.43], [10.58, 8.48, 5.14], [9.49, 5.41, 8.91], [0.08, 8.72, 2.44], [2.53, 5.5, 5.78], [8.76, 4.28, 6.42], [4.56, 7.35, 6.28], [7.94, 10.75, 8.67], [7.72, 2.48, 2.07], [8.18, 8.8, 4.8], [1.93, 7.59, 8.47]], "Si": [[8.48, 4.42, 4.84], [6.02, 5.5, 3.75], [0.52, 9.21, 0.99], [3.07, 3.12, 3.15], [8.77, 1.89, 3.18], [1.56, 5.68, 2.31], [5.54, 8.14, 10.08], [7.22, 8.25, 3.6], [4.67, 9.77, 3.53]], "Ti": [[7.82, 10.68, 5.53], [8.85, 8.74, 10.04], [3.48, 6.88, 4.76], [0.01, 6.94, 8.33], [1.04, 8.62, 4.11], [5.37, 4.34, 8.89], [7.55, 6.38, 1.08], [3.19, 8.32, 7.25], [0.97, 0.65, 2.76], [0.48, 2.71, 8.74], [8.01, 5.11, 7.85], [4.99, 0.17, 6.57], [6.26, 7.84, 7.38], [9.35, 7.2, 5.62]]}}, "density": {"method": "The volume that VASP's r²SCAN+rVV10 gave after the learned potential's quench.", "known_error": "It was 4% from the measured density (root mean square) in 45 oxide glasses and dense films.", "g_per_cm3": 3.48}, "thermal_conductivity": {"method": "Calculated by the harmonic theory of Allen and Feldman, in r²SCAN+rVV10 without spin, by our plane-wave PAW DFT code. That relaxed the cell's atoms again at its volume, to 0.003 eV/Å, and found its force constants by perturbation theory, at 500 eV and Γ. They were interpolated to 4×4×4 wavevectors, with the long-ranged forces of the Born charges. A mode's diffusivity sums its couplings to the others by the heat flux, and we gave that sum's delta function a Gaussian's standard deviation of 1.3 meV, which is four spacings of the lower half of the modes. The modes have Bose–Einstein statistics, and the structure is frozen at every temperature. Anharmonicity, the long free paths of sound waves, any electrons' heat and a film's interfaces are left out.", "known_error": "It usually reads low, and it failed its check on films. For about 55 bulk oxide glasses at room temperature, it gave a median 0.8 of the measured value, and 0.65 to 1.1 for eight in ten. About a quarter of those were measured as diffusivities, which we multiplied by our own heat capacities. For 19 oxide and nitride films the median was 0.8 too, but that range was 0.5 to 1.6, and it predicted the changes between one laboratory's films no better than assuming none. In–Zn and In–Ga–Zn oxides read 0.45 to 0.75, and no oxide of Hf or Zr could be checked. Other temperatures are nearly unchecked, and the cold values can be much lower still, as Si₃N₄'s was at 100 K.", "at_300_k_w_per_m_k": 0.827, "along_x_y_and_z_at_300_k_w_per_m_k": [0.88, 0.777, 0.823], "by_temperature_w_per_m_k": {"100 K": 0.416, "150 K": 0.573, "200 K": 0.684, "250 K": 0.765, "300 K": 0.827, "400 K": 0.909, "500 K": 0.96, "600 K": 0.992}}, "dielectric_response": {"method": "Perturbation theory in r²SCAN+rVV10 by our DFT code, on a shifted 2×2×2 mesh, with the ions' part from the harmonic modes at Γ. One soft mode can dominate that part in a cell.", "known_error": "These weren't themselves checked against measurements. In 356 oxide cells both constants were a median 2% above those of a method in VASP, whose static constant erred by about 25% against measured oxides. That one was 1.6 to 1.8 times too high for five of nine films with much La or Zr, and only 0.4 to 0.6 of the four highest measured constants, those of Nb₂O₅, SrTa₂O₆, LaLuO₃ and a bismuth borate.", "electronic_dielectric_constant": 3.96, "static_dielectric_constant": 14.7, "mean_born_charges_e": {"Nb": 5.82, "O": -2.27, "Si": 3.97, "Ti": 4.81}}, "run_times": ["r²SCAN+rVV10 relaxation, perturbation theory with a field and Allen–Feldman sums in our DFT code (97 atoms): 555 s on 16 vCPUs (AMD EPYC)."]}